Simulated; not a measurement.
{"formula": "C15H13Cl3N3NdO", "space_group": "P-1", "property": "relaxed structure and formation energy", "method": {"name": "r²SCAN+rVV10", "program": "our DFT code", "known_error": "On molecular and organic crystals with hydrogen in our tests, none with a Hubbard U, it put 14 formation energies 0.1 eV per atom below their measured enthalpies, and made volumes 5% too small, on average. Its competing phases and elements may have used any of our builds. Put on one zero, their energies agreed within 0.13 meV per atom in nine of ten, but about one magnetic run in fifty ended in another state."}, "notes": ["The hull is built from a list of measured and predicted phases of these elements, in the same method. Most of those were relaxed by a learned potential and then loosely by DFT, which in a few left the potential's cell as it was.", "The formation energy leaves out zero-point energy, which matters with so much hydrogen.", "An organic compound can lie far above the hull and still keep, since its bonds change only over high barriers.", "The groups are judged by their atoms' distances, and leave out bonds to metals.", "A label such as N1 counts that element's sites, in the structure's order.", "Our list of phases has no other structure of this formula, so none was compared.", "Nd is calculated as trivalent, with its 4f electrons held in the core, so their moment and levels are left out. Its PAW file is pslibrary's, regenerated with an added f projector that was set by agreement with VASP.", "Holding 4f in the core leaves false steps in formation energy from one lanthanide to the next. In our tests against measurement, and relative to La₂O₃, the sesquioxides in plain r²SCAN are bound too weakly by 0.4 eV for each Pr, 0.25 for Nd and 0.1 for Sm, and too strongly by up to 0.1 for Tb to Er and 0.2 for Tm. Gd's and Lu's, with 4f in the valence, are 0.15 and 0.2 too weak on that scale. The steps are smaller in alloys. The energy above the hull mostly cancels these steps. A frozen 4f shell overstates the lanthanides' contraction. In our r²SCAN tests against measured cells, insulators' volumes were typically 2% too large with Pr or Nd and 1 to 2% too small with Dy to Tm, against 0.5% too large with Y, La or Lu.", "The gap in r²SCAN+rVV10 is usually too narrow, but the 4f levels that are left out, above all Pr's and Tb's, can really lie inside a wide gap, and make the real one narrower still."], "structure": {"cell": {"a": 9.702, "b": 9.798, "c": 10.178, "alpha": 94.22, "beta": 109.53, "gamma": 113.79}, "sites": [["N", "2i", 0.1299, 0.3594, 0.2104], ["N", "2i", 0.2049, 0.7519, 0.8891], ["N", "2i", 0.3353, 0.8083, 0.6898], ["H", "2i", 0.0459, 0.3021, 0.8561], ["H", "2i", 0.0423, 0.9188, 0.395], ["H", "2i", 0.1681, 0.0348, 0.5374], ["H", "2i", 0.162, 0.6847, 0.1967], ["H", "2i", 0.2002, 0.0444, 0.2146], ["H", "2i", 0.308, 0.8148, 0.4818], ["H", "2i", 0.3425, 0.3913, 0.9453], ["H", "2i", 0.309, 0.0907, 0.0268], ["H", "2i", 0.3583, 0.4376, 0.3737], ["H", "2i", 0.3951, 0.0946, 0.4674], ["H", "2i", 0.4077, 0.1654, 0.8926], ["H", "2i", 0.4599, 0.7608, 0.2762], ["H", "2i", 0.5079, 0.4729, 0.2153], ["Nd", "2i", 0.0274, 0.7258, 0.6232], ["C", "2i", 0.0429, 0.3266, 0.0675], ["C", "2i", 0.1172, 0.335, 0.9704], ["C", "2i", 0.1341, 0.7173, 0.9833], ["C", "2i", 0.2225, 0.7188, 0.124], ["C", "2i", 0.2852, 0.3859, 0.0212], ["C", "2i", 0.2925, 0.4113, 0.2583], ["C", "2i", 0.3307, 0.0851, 0.2418], ["C", "2i", 0.3666, 0.7937, 0.9328], ["C", "2i", 0.3757, 0.4284, 0.1681], ["C", "2i", 0.3881, 0.7606, 0.1684], ["C", "2i", 0.3926, 0.1128, 0.1367], ["C", "2i", 0.3965, 0.8356, 0.5892], ["C", "2i", 0.4392, 0.8315, 0.8259], ["C", "2i", 0.4384, 0.1128, 0.3821], ["C", "2i", 0.4622, 0.8, 0.0727], ["O", "2i", 0.1208, 0.9265, 0.4893], ["Cl", "2i", 0.0036, 0.5723, 0.3585], ["Cl", "2i", 0.0871, 1.0051, 0.7799], ["Cl", "2i", 0.2676, 0.2909, 0.5598]], "relaxed_in": "r²SCAN+rVV10", "before_relaxation": {"source": "a measured one from the Crystallography Open Database", "space_group": "P-1", "cell": {"a": 9.777, "b": 9.989, "c": 10.249, "alpha": 94.52, "beta": 109.86, "gamma": 112.85}, "sites": [["N", "2i", 0.1246, 0.3578, 0.2119], ["N", "2i", 0.2059, 0.7502, 0.888], ["N", "2i", 0.3347, 0.8026, 0.6905], ["H", "2i", 0.054, 0.287, 0.877], ["H", "2i", 0.06, 0.919, 0.411], ["H", "2i", 0.162, 0.007, 0.533], ["H", "2i", 0.174, 0.696, 0.187], ["H", "2i", 0.22, 0.053, 0.208], ["H", "2i", 0.323, 0.811, 0.497], ["H", "2i", 0.325, 0.39, 0.953], ["H", "2i", 0.327, 0.096, 0.039], ["H", "2i", 0.338, 0.428, 0.35], ["H", "2i", 0.399, 0.092, 0.449], ["H", "2i", 0.415, 0.165, 0.9], ["H", "2i", 0.456, 0.773, 0.257], ["H", "2i", 0.48, 0.473, 0.207], ["Nd", "2i", 0.0286, 0.7237, 0.6218], ["C", "2i", 0.0397, 0.3266, 0.0693], ["C", "2i", 0.1147, 0.3379, 0.9739], ["C", "2i", 0.1367, 0.7178, 0.9824], ["C", "2i", 0.2262, 0.723, 0.1235], ["C", "2i", 0.2813, 0.3897, 0.0268], ["C", "2i", 0.2868, 0.4107, 0.2608], ["C", "2i", 0.3341, 0.0896, 0.2391], ["C", "2i", 0.3668, 0.7922, 0.9329], ["C", "2i", 0.3694, 0.4298, 0.1721], ["C", "2i", 0.39, 0.7642, 0.1681], ["C", "2i", 0.3949, 0.1155, 0.1358], ["C", "2i", 0.3963, 0.8295, 0.5907], ["C", "2i", 0.4385, 0.8282, 0.8262], ["C", "2i", 0.4399, 0.1188, 0.3786], ["C", "2i", 0.4626, 0.8008, 0.0732], ["O", "2i", 0.1213, 0.9213, 0.4889], ["Cl", "2i", 0.0088, 0.5706, 0.3613], ["Cl", "2i", 0.0845, 0.9957, 0.7762], ["Cl", "2i", 0.2601, 0.2902, 0.5599]]}}, "values": {"formation_energy_eV_per_atom": -0.392, "energy_above_hull_meV_per_atom": 191, "band_gap_eV": 2.87, "gap_is_direct": false, "least_direct_gap_eV": 2.9, "density_g_per_cm3": 2.06, "volume_Å3_per_atom": 11.25, "magnetic_order_without_4f_moments": "none", "covalent_groups_of_non_metals_per_formula_unit": {"C15H11N3": 1, "H2O": 1}, "dimensions_of_bonding": 0, "is_polar": false, "nearest_neighbours_Å": {"H–O": 0.98, "H–C": 1.08, "N–C": 1.34, "H–Cl": 2.18, "Nd–O": 2.52}, "neighbours": {"N1, N2 and N3": "2 C at 1.34 to 1.35 Å (118 to 119° apart) and 1 Nd at 2.58 to 2.61 Å", "H1, H4, H5, H6, H7, H8, H9, H10, H11, H12 and H13": "1 C at 1.08 to 1.09 Å", "H2": "1 O at 0.98 Å, facing 1 Cl at 2.18 Å (O–H···Cl 158°)", "H3": "1 O at 0.98 Å, facing 1 Cl at 2.26 Å (O–H···Cl 157°)", "Nd": "1 O at 2.52 Å, 3 N (1 at 2.58, 1 at 2.60 and 1 at 2.61 Å) and 4 Cl at 2.77 to 2.88 Å", "C1, C3, C8 and C13": "1 N at 1.34 to 1.35 Å and 2 C at 1.39 to 1.48 Å", "C2, C4, C5, C7, C9, C10, C11, C14 and C15": "1 H at 1.08 to 1.09 Å and 2 C at 1.38 to 1.40 Å (C–C–C 118 to 120°)", "C6 and C12": "1 H at 1.08 Å, 1 N at 1.34 Å and 1 C at 1.39 Å (N–C–C 123°)", "O": "2 H at 0.98 Å (103° apart) and 1 Nd at 2.52 Å", "Cl1": "2 H at 2.59 and 2.62 Å (bonded to other atoms) and 2 Nd at 2.84 and 2.88 Å (Nd–Cl–Nd 109°)", "Cl2 and Cl3": "1 H at 2.18 to 2.26 Å (bonded to another atom) and 1 Nd at 2.77 to 2.80 Å"}, "lowest_mixture_of_other_formulas": [{"formula": "C", "share_of_atoms": 0.403}, {"formula": "NH4Cl", "space_group": "P-43m", "share_of_atoms": 0.333, "formation_energy_eV_per_atom": -0.706, "structure_is_from": "the Materials Project"}, {"formula": "NH3", "space_group": "P2_13", "share_of_atoms": 0.111, "formation_energy_eV_per_atom": -0.365, "structure_is_from": "the Materials Project"}, {"formula": "NdOCl", "space_group": "P4/nmm", "share_of_atoms": 0.083, "formation_energy_eV_per_atom": -3.471, "structure_is_from": "the Materials Project"}, {"formula": "CH4", "space_group": "I-43m", "share_of_atoms": 0.069, "formation_energy_eV_per_atom": -0.258, "structure_is_from": "the Materials Project"}], "energy_above_that_mixture_meV_per_atom": 191}, "measured": ["Measured at an unlisted temperature: a = 9.777 Å, b = 9.989 Å, c = 10.249 Å, α = 94.52°, β = 109.86° and γ = 112.85° (Lhoste et al., Dalton transactions, 2011; COD 7016432). The relaxed volume is 3.8% smaller. In the measured cell, the relaxed fractional coordinates put every atom but H within 0.10 Å of its measured place, and every H within 0.28 Å. A measured place of H is often rough, above all where it was found with X-rays, which hardly see H and put it too near the atom that it is bonded to."], "notes_on_the_results": {"notes": ["DFT reaches this structure both by itself and after a learned potential has taken the relaxation's first steps. No distortion of lower symmetry was looked for, except any that an order of spins or orbitals brings, so the crystal may be unstable against one.", "Through its 3 N, 1 O and 4 Cl, Nd shares an edge with 1 Nd. That count leaves out C.", "The strongest bonds, judged by their lengths, form separate Nd₂C₃₀O₂N₆H₂₆Cl₆ groups, and the shortest contact between those is H–Cl at 2.18 Å. Between atoms other than H it is O–Cl at 3.11 Å.", "The formation energy is relative to N₂ molecules, H₂ molecules, double hcp Nd, graphite, O₂ molecules and Cl₂ molecules.", "No moments survive from a start with parallel spins.", "The band gap is indirect, from the zone-boundary point k = (0, 0, 0.5) to the zone-boundary point k = (0, 0.5, 0). The least direct gap lies at the zone-boundary point k = (0, 0, 0.5). Here k is in the reciprocal axes of the conventional cell."]}, "run_times": {"relaxation_and_ground_state": ["The learned potential PET-OMat, first guess at the structure, which DFT may not use (72 atoms): 31 s on 4 vCPUs (Intel Xeon).", "Our DFT code, r²SCAN+rVV10 single point, 2 runs (72 atoms, 18 k-points, spin-polarised): 24 to 37 s each on 16 vCPUs.", "Our DFT code, r²SCAN+rVV10 relaxation, 5 runs (72 atoms): from 26 s (8 k-points, 6 steps) to 50 s (60 k-points, 2 steps) on 16 vCPUs, summing to 3.1 min.", "Our DFT code, r²SCAN+rVV10 single point with band energies, 2 runs (72 atoms, 18 k-points): 19 s (bands at 30 k-points) and 88 s (bands at 70 k-points) on 16 vCPUs.", "Together these used 97 vCPU-minutes."]}}